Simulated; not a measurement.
{"formula": "C6H12CaMnO12", "space_group": "C2/c", "property": "band gap", "method": {"name": "HSE06, without phonons or spin–orbit coupling", "program": "dft"}, "notes": ["The least direct gap is taken within one spin.", "Excitations within a partly filled d shell can absorb light far below this gap.", "Coordinates of k are in the reciprocal axes of the conventional cell.", "The remaining notes are on the crystal's structure and ground state.", "r²SCAN+U+rVV10 can choose the wrong magnetic order, or give one to a crystal that really has none."], "caution": "The crystal's structure or ground state is in some doubt; see the notes after the results.", "structure": {"cell": {"a": 13.504, "b": 7.529, "c": 13.165, "beta": 119.27}, "sites": [["Ca", "4e", 0, 0.117, 0.25], ["Mn", "4c", 0.25, 0.25, 0], ["H", "8f", 0.0344, 0.1983, 0.9738], ["H", "8f", 0.0952, 0.3055, 0.0904], ["H", "8f", 0.119, 0.3872, 0.6246], ["H", "8f", 0.1482, 0.3231, 0.445], ["H", "8f", 0.1647, 0.1406, 0.5087], ["H", "8f", 0.2542, 0.3399, 0.7442], ["C", "8f", 0.1248, 0.175, 0.7348], ["C", "8f", 0.1559, 0.4912, 0.2869], ["C", "8f", 0.1639, 0.3553, 0.717], ["O", "8f", 0.0702, 0.0771, 0.6478], ["O", "8f", 0.1088, 0.2155, 0.4478], ["O", "8f", 0.0992, 0.2763, 0.0201], ["O", "8f", 0.1089, 0.3516, 0.2323], ["O", "8f", 0.1484, 0.1224, 0.8361], ["O", "8f", 0.1993, 0.4943, 0.8965]], "relaxed_in": "r²SCAN+U+rVV10 (U = 1.7 eV on Mn)", "starting_structure": "a measured one from the Crystallography Open Database"}, "values": {"band_gap_eV": 4.49, "gap_type": "indirect", "valence_top_at": "zone-boundary point k = (1, 0, 0)", "conduction_bottom_at": "Γ", "least_direct_gap_eV": 4.54, "least_direct_gap_at": "Γ", "sizes_of_the_largest_moments_within_atomic_spheres_μB": {"Mn": 4.27}}, "ground_state": {"method": "r²SCAN+U+rVV10", "program": "dft", "energy_above_hull_meV_per_atom": 71, "band_gap_eV": 3.25, "magnetic_order": "ferromagnetic", "kind_of_order_is_decided_in_this_method": false}, "notes_on_the_results": {"notes": ["Both edges belong to the majority spin.", "The remaining notes are on the crystal's structure and ground state.", "The magnetic order is undecided, since the lowest states are too close to rank with confidence.", "The gap depends on the order: in r²SCAN+U+rVV10 and on the same k-points, another state, with opposed spins and no net moment, has a gap that is 0.05 eV wider."], "on_the_method": {"known_error": "We have no test on such salts of divalent manganese, and in our tests on ten ionic halides without moments, to which it gave 4 to 6 eV, HSE06 was 1.1 to 2.6 eV narrower than the measured band gap."}}, "run_times": {"this_property": ["HSE06 single point with band energies (64 atoms, 12 k-points, bands at 4 k-points, spin-polarised): 75 s on 16 vCPUs (AMD EPYC)."]}}